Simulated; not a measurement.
{"formula": "Li3Zn(CO3)(PO4)", "space_group": "P2_1", "property": "electric field gradients and quadrupole couplings", "method": {"name": "r²SCAN", "program": "dft", "known_error": "In our tests on 74 crystals, 83 quadrupole couplings of various elements lay typically 10% from the measured ones, and within 25% four times in five, though small ones can be far off."}, "notes": ["The gradients are for atoms at rest. Vzz is the tensor's principal value of largest size. A coupling is the size of eQVzz/h, for the isotope's tabulated quadrupole moment Q (Stone, IAEA, INDC(NDS)-0833, 2021). A site's number counts its element's sites in the structure's order.", "The remaining notes are on the crystal's structure and ground state.", "The gap in r²SCAN is typically 20 to 30% too narrow, by our tests."], "caution": "Some of these results are doubtful; see the notes after them.", "structure": {"cell": {"a": 4.987, "b": 6.393, "c": 8.31, "beta": 91.27}, "sites": [["Li", "2a", 0.0392, 0, 0.0027], ["Li", "2a", 0.4165, 0.7045, 0.8171], ["Li", "2a", 0.4469, 0.8778, 0.4707], ["Zn", "2a", 0.0441, 0.2263, 0.7169], ["C", "2a", 0.4674, 0.7174, 0.1249], ["P", "2a", 0.0399, 0.2281, 0.3362], ["O", "2a", 0.0476, 0.9178, 0.7667], ["O", "2a", 0.0756, 0.5412, 0.7617], ["O", "2a", 0.1037, 0.7441, 0.5013], ["O", "2a", 0.2147, 0.7332, 0.088], ["O", "2a", 0.3435, 0.2077, 0.3658], ["O", "2a", 0.3646, 0.1916, 0.9872], ["O", "2a", 0.4552, 0.2295, 0.7268]], "relaxed_in": "r²SCAN", "starting_structure": "a calculated one from the Materials Project"}, "values": {"sites": {"Li1": {"Vzz_1e21_V_per_m2": 0.108, "asymmetry": 0.87, "isotope": "7Li", "quadrupole_coupling_size_MHz": 0.104, "highest_NQR_line_MHz": 0.058}, "Li2": {"Vzz_1e21_V_per_m2": 0.21, "asymmetry": 0.17, "isotope": "7Li", "quadrupole_coupling_size_MHz": 0.199, "highest_NQR_line_MHz": 0.1}, "Li3": {"Vzz_1e21_V_per_m2": -0.071, "asymmetry": 0.84, "isotope": "7Li", "quadrupole_coupling_size_MHz": 0.069, "highest_NQR_line_MHz": 0.038}, "Zn": {"Vzz_1e21_V_per_m2": -3.24, "asymmetry": 0.44, "Vzz_axis": "towards a neighbouring O", "isotope": "67Zn", "quadrupole_coupling_size_MHz": 9.55, "highest_NQR_line_MHz": 2.76}, "C": {"Vzz_1e21_V_per_m2": 2.94, "asymmetry": 0.15}, "P": {"Vzz_1e21_V_per_m2": -1.33, "asymmetry": 0.32}, "O1": {"Vzz_1e21_V_per_m2": 8.82, "asymmetry": 0.28, "isotope": "17O", "quadrupole_coupling_size_MHz": 5.46, "highest_NQR_line_MHz": 1.61}, "O2": {"Vzz_1e21_V_per_m2": 8.8, "asymmetry": 0.26, "isotope": "17O", "quadrupole_coupling_size_MHz": 5.45, "highest_NQR_line_MHz": 1.61}, "O3": {"Vzz_1e21_V_per_m2": 9.4, "asymmetry": 0.34, "isotope": "17O", "quadrupole_coupling_size_MHz": 5.82, "highest_NQR_line_MHz": 1.71}, "O4": {"Vzz_1e21_V_per_m2": 12.5, "asymmetry": 0.54, "isotope": "17O", "quadrupole_coupling_size_MHz": 7.73, "highest_NQR_line_MHz": 2.21}, "O5": {"Vzz_1e21_V_per_m2": 8.14, "asymmetry": 0.17, "isotope": "17O", "quadrupole_coupling_size_MHz": 5.04, "highest_NQR_line_MHz": 1.5}, "O6": {"Vzz_1e21_V_per_m2": 11.9, "asymmetry": 0.95, "isotope": "17O", "quadrupole_coupling_size_MHz": 7.35, "highest_NQR_line_MHz": 1.96}, "O7": {"Vzz_1e21_V_per_m2": 12.0, "asymmetry": 0.59, "isotope": "17O", "quadrupole_coupling_size_MHz": 7.41, "highest_NQR_line_MHz": 2.1}}}, "ground_state": {"method": "r²SCAN", "program": "dft", "energy_above_hull_meV_per_atom": 38, "magnetic_order": "none"}, "notes_on_the_results": {"notes": ["Where the asymmetry is near 1, Vzz's sign and axis say little.", "The remaining notes are on the crystal's structure and ground state.", "Learned potentials relaxed some other structures of this formula and put them higher, and DFT didn't calculate them, so one may still be lower."]}, "run_times": {"this_property": ["r²SCAN single point with electric field gradients (26 atoms, 144 k-points): 22 s on 16 vCPUs (Intel Xeon)."]}}